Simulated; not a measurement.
{"formula": "Tl2CrHf2S6", "space_group": "C2/m", "property": "band gap", "method": {"name": "HSE06, without phonons or spin–orbit coupling, but for the values that name the coupling", "program": "dft", "known_error": "In our tests on 44 magnetic insulators of 3d metals, HSE06 missed the measured gap, mostly an edge of absorption, by 0.7 eV on average, and was usually too wide."}, "notes": ["Whether the gap is direct is judged in the zone of the magnetic cell, which is twice as large as the crystal's primitive cell and folds its bands.", "HSE06 can open a false gap in a magnetic chalcogenide, pnictide or intermetallic compound of V, Cr, Fe, Co or Ni that is really a metal, or make a real gap far too wide: in one of our tests three times the measured one.", "That is with the moments along c, and is only an estimate, since a magnet's band edges may be other states in the two methods.", "The remaining notes are on the crystal's structure and ground state.", "r²SCAN can choose the wrong magnetic order, or give one to a crystal that really has none."], "caution": "The crystal's structure or ground state is in some doubt; see the notes after the results.", "structure": {"cell": {"a": 6.341, "b": 11.067, "c": 7.908, "beta": 105.03}, "sites": [["Tl", "4g", 0, 0.1638, 0], ["Cr", "2c", 0, 0, 0.5], ["Hf", "4h", 0, 0.3301, 0.5], ["S", "4i", 0.2675, 0, 0.3224], ["S", "8j", 0.2348, 0.1689, 0.6904]], "relaxed_in": "r²SCAN", "starting_structure": "a calculated one from the Alexandria database"}, "values": {"band_gap_eV": 1.2, "gap_type": "indirect, but nearly direct", "least_direct_gap_eV": 1.22, "band_gap_with_spin_orbit_eV": 1.16}, "ground_state": {"method": "r²SCAN", "program": "dft", "energy_above_hull_meV_per_atom": 12, "band_gap_eV": 0.22, "band_gap_with_spin_orbit_eV": 0.18, "magnetic_order": "antiferromagnetic"}, "notes_on_the_results": {"notes": ["The gap with spin–orbit coupling is HSE06's, less the 0.04 eV that the coupling takes from the gap in r²SCAN on this structure.", "The coupling changes the ground state's gap by at most a third, and on average narrows its direct gaps by under a third of the least one, so the bands are taken not to be inverted by it.", "The remaining notes are on the crystal's structure and ground state.", "Calculated moments can open a gap as narrow as this crystal's in one that is really a metal, as r²SCAN's do in TaSe₂, though a real gap may also be wider."]}, "run_times": {"this_property": ["HSE06 single point with band energies (22 atoms, 20 k-points, bands at 8 k-points, spin-polarised): 74 s on 32 vCPUs (Intel Xeon)."]}}